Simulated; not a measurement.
{"formula": "Bi4(BO3)4(O2)", "space_group": "P-1", "property": "refractive index and optical absorption", "method": {"name": "r²SCAN by independent particles, moved to HSE06's gap, without excitons, local fields, phonons or spin–orbit coupling", "program": "dft", "known_error": "We have no test on magnets, and in our tests on 54 other crystals with direct gaps over 1.2 eV, it missed the refractive index measured below the gap by 3% on average."}, "notes": ["In a magnet one shift for all transitions is crude, and those within an ion's own shell, which colour many such crystals, are missing. If p, d or f levels of Bi form a band edge, spin–orbit coupling mixes them, which can brighten a weak or forbidden transition, though not one that parity forbids, and can shrink the spread between polarisations.", "The onsets share the error of HSE06's gap. We have no test on such magnets, and in our tests on 44 magnetic insulators of 3d metals HSE06 missed the measured gap by 0.7 eV on average.", "Coordinates of k are in the reciprocal axes of the conventional cell.", "The remaining notes are on the crystal's structure and ground state.", "Where the moments lie on non-metals, the gap in r²SCAN can be far narrower than a hybrid functional's.", "r²SCAN can choose the wrong magnetic order, or give one to a crystal that really has none."], "caution": "The crystal's structure or ground state is in some doubt; see the notes after the results.", "structure": {"cell": {"a": 5.241, "b": 8.152, "c": 8.542, "alpha": 116.65, "beta": 95.38, "gamma": 92.67}, "sites": [["Bi", "2i", 0.1376, 0.198, 0.4415], ["Bi", "2i", 0.2867, 0.532, 0.1728], ["B", "2i", 0.1698, 0.2504, 0.8444], ["B", "2i", 0.3603, 0.6226, 0.6487], ["O", "2i", -0.0106, 0.3196, 0.9592], ["O", "2i", 0.0799, 0.9729, 0.9503], ["O", "2i", 0.1032, 0.134, 0.6696], ["O", "2i", 0.24, 0.7232, 0.5755], ["O", "2i", 0.2417, 0.4748, 0.6639], ["O", "2i", 0.3802, 0.3333, 0.2927], ["O", "2i", 0.4189, 0.3221, 0.9264]], "relaxed_in": "r²SCAN", "starting_structure": "a calculated one from the Alexandria database"}, "values": {"refractive_index_at_long_wavelengths": 1.88, "electronic_permittivity": 3.52, "refractive_index_at_589_nm": 1.92, "refractive_index_at_589_nm_by_polarisation": {"at 39° from b": 1.87, "at 41° from a": 1.93, "at 35° from c": 1.96}, "birefringence_at_long_wavelengths": 0.075, "birefringence_at_589_nm": 0.089, "abbe_number": 25, "onset_of_direct_absorption_at_1_per_μm_eV": 2.97, "onset_above_band_gap_eV": 0.12, "onset_of_direct_absorption_at_10_per_μm_eV": 5.64, "direct_absorption_at_589_nm_per_μm": 0, "efficiency_of_an_ideal_solar_cell_0.5_μm_thick_by_direct_absorption_percent": 3.8}, "ground_state": {"method": "r²SCAN", "program": "dft", "energy_above_hull_meV_per_atom": 90, "magnetic_order": "ferromagnetic", "kind_of_order_is_decided_in_this_method": false}, "notes_on_the_results": {"notes": ["Every transition is moved up by 1.24 eV, which makes the least direct gap 2.90 eV, as in HSE06. The band gap in HSE06 is 2.86 eV, and without phonons nothing is absorbed between the two.", "The transition across r²SCAN's least direct gap, at a point near k = (0.14, 0.44, −0.54), is forbidden or nearly so: its Kane energy 2|p|²/m is under 0.01 eV. No transition at that point up to 3.0 eV higher has a mean Kane energy of 1 eV.", "Some polarisation reaches 1 per μm at 2.93 eV, and each has done so by 4.64 eV. But they don't all reach it at once until 5.20 eV.", "Up to 10 eV, the mean ε₂, smoothed by 0.1 eV, has peaks of 0.20 at 3.2 eV and 5.1 at 7.2 eV.", "Sunlight (AM1.5G) offers 2.7 mA/cm² above the band gap of 2.86 eV, of which a film 500 nm thick on a mirror, with no reflection at its front, absorbs 1.6. With only the radiative loss of a perfect absorber with that gap, a film's efficiency would be 3.8%.", "The remaining notes are on the crystal's structure and ground state.", "The magnetic order is undecided, since the lowest states are too close to rank with confidence.", "The gap depends on the order: in r²SCAN and on the same k-points, another state, with opposed spins and no net moment, has a gap that is 0.07 eV wider."]}, "run_times": {"this_property": ["HSE06 single point with band energies (22 atoms, 36 k-points, bands at 8 k-points, spin-polarised): 93 s on 16 vCPUs (Intel Xeon).", "r²SCAN single point with independent-particle optics (22 atoms, 160 k-points, 148 bands, k·p interpolation between the k-points, spin-polarised): 2.8 min on 16 vCPUs (Intel Xeon).", "r²SCAN single point with independent-particle optics (22 atoms, 160 k-points, 1 k-point for the optics, 32 empty bands, spin-polarised): 45 s on 16 vCPUs (AMD EPYC).", "Together these used 81 vCPU-minutes."]}}